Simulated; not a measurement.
{"formula": "ZnIn6Ga3", "space_group": "P2_1/c", "property": "relaxed structure and formation energy", "method": {"name": "r²SCAN", "program": "dft", "known_error": "On alloys and other crystals with few anions or none in our tests, it missed measured formation enthalpies by 0.05 eV per atom and volumes by 1.5% on average. Its competing phases and elements may have used any of our builds. Put on one zero, their energies agreed within 0.13 meV per atom in nine of ten, but about one magnetic run in fifty ended in another state."}, "notes": ["DFT took every step of the relaxation. No distortion of lower symmetry was looked for, except any that an order of spins or orbitals brings, so the crystal may be unstable against one.", "The hull is built from a list of measured and predicted phases of these elements, in the same method. Most of those were relaxed by a learned potential and then loosely by DFT, which in a few left the potential's cell as it was.", "The states at the Fermi level are averaged over about 0.1 eV.", "A label such as In1 counts that element's sites, in the structure's order.", "The formation energy is relative to hcp Zn, tetragonal In and α-Ga.", "Our list of phases has no other structure of this formula, so none was compared."], "caution": "Some of these results are doubtful; see the notes after them.", "values": {"formation_energy_eV_per_atom": 0.04, "energy_above_hull_meV_per_atom": 51, "cohesive_energy_eV_per_atom": 2.4, "band_gap_eV": 0.0, "states_at_fermi_level_per_eV_per_atom": 0.36, "unenhanced_sommerfeld_coefficient_mJ_per_K2_per_mol_of_atoms": 0.84, "density_g_per_cm3": 6.89, "volume_Å3_per_atom": 23.23, "magnetic_order": "none", "dimensions_of_bonding": 3, "is_polar": false, "nearest_neighbours_Å": {"Zn–Ga": 2.66, "In–Ga": 2.8, "Zn–In": 2.81}, "neighbours": {"Zn": "2 Ga at 2.66 Å and 6 In (4 at 2.81 and 2 at 2.87 Å)", "In1": "1 Zn at 2.81 Å, 4 Ga (1 at 2.81, 2 at 2.96 and 1 at 3.07 Å) and 4 In at 3.15 to 3.52 Å", "In2": "1 Zn at 2.87 Å, 3 Ga (1 at 2.97, 1 at 2.99 and 1 at 3.02 Å) and 5 In at 3.06 to 3.52 Å", "In3": "3 Ga (1 at 2.80, 1 at 2.88 and 1 at 3.00 Å), 1 Zn at 2.81 Å and 5 In at 3.22 to 3.52 Å", "Ga1": "6 In (2 at 2.81, 2 at 2.88 and 2 at 2.97 Å) and 2 Ga at 3.32 Å", "Ga2": "1 Zn at 2.66 Å, 7 In at 2.80 to 3.07 Å and 1 Ga at 3.32 Å"}, "lowest_mixture_of_other_formulas": [{"formula": "In", "space_group": "Cmce", "share_of_atoms": 0.6, "formation_energy_eV_per_atom": -0.019, "lies_below_the_elements_reference": true, "structure_is_by_analogy": true}, {"formula": "Ga", "share_of_atoms": 0.3}, {"formula": "Zn", "share_of_atoms": 0.1}], "energy_above_that_mixture_meV_per_atom": 51}, "structure": {"cell": {"a": 9.589, "b": 6.683, "c": 11.405, "beta": 140.53}, "sites": [["Zn", "2a", 0, 0, 0], ["In", "4e", 0.0806, 0.1312, 0.6616], ["In", "4e", 0.2793, 0.6051, 0.874], ["In", "4e", 0.412, 0.8811, 0.1808], ["Ga", "2b", 0.5, 0, 0], ["Ga", "4e", 0.177, 0.2621, 0.9672]], "relaxed_in": "r²SCAN", "before_relaxation": {"source": "a calculated one from the Alexandria database", "space_group": "P2_1/c", "cell": {"a": 8.837, "b": 6.064, "c": 12.149, "beta": 132.79}, "sites": [["Zn", "2a", 0, 0, 0], ["In", "4e", 0.1076, 0.101, 0.6759], ["In", "4e", 0.262, 0.5976, 0.8238], ["In", "4e", 0.3972, 0.7225, 0.1492], ["Ga", "2b", 0.5, 0, 0], ["Ga", "4e", 0.237, 0.2479, 0.991]]}}, "notes_on_the_results": {"notes": ["The crystal's relaxation moved far from the starting structure.", "Started from a learned potential's guess instead, DFT relaxes the crystal into another form, which isn't clearly lower.", "No moments survive from a start with parallel spins."]}, "run_times": {"relaxation_and_ground_state": ["The learned potential PET-MAD, first guess at the structure, which DFT may not use (20 atoms): 17 s on 4 vCPUs (AMD EPYC).", "r²SCAN single point, 2 runs (20 atoms, 24 k-points, spin-polarised): 59 to 61 s each on 4 vCPUs (Intel Xeon).", "r²SCAN single point, 6 runs (20 atoms): from 8 s (72 k-points, light settings) to 33 s (72 k-points, spin-polarised, light settings) on 16 vCPUs, summing to 2.0 min.", "r²SCAN relaxation, 5 runs (20 atoms): from 15 s (36 k-points, 6 steps) to 86 s (90 k-points, 11 steps) on 16 vCPUs, summing to 5.4 min.", "r²SCAN single point with band energies (20 atoms, 96 k-points, bands at 154 k-points): 21 s on 16 vCPUs (AMD EPYC).", "Together these used 2.2 vCPU-hours."]}}